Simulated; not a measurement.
{"formula": "CuCrF5", "space_group": "C2/c", "property": "relaxed structure and formation energy", "method": {"name": "r²SCAN+U (U = 1 eV on Cr)", "program": "dft", "known_error": "On oxides and halides with a U in our tests, it missed measured formation enthalpies by 0.03 eV per atom and volumes by 1% on average. Its competing phases and elements may have used any of our builds. Put on one zero, their energies agreed within 0.13 meV per atom in nine of ten, but about one magnetic run in fifty ended in another state."}, "notes": ["The hull is built from a list of measured and predicted phases of these elements, in the same method. Most of those were relaxed by a learned potential and then loosely by DFT, which in a few left the potential's cell as it was.", "The energies of the metals with a U, and of O₂, F₂ and Cl₂, each have a shift that is fitted to measured formation enthalpies.", "In our tests on fluorides of Cr and Co, the method favoured the metal's higher valence by about 0.2 eV per metal atom, which bears on the energy above the hull.", "A label such as F1 counts that element's sites, in the structure's order.", "The formation energy is relative to fcc Cu, Cr's fitted energy and F₂'s fitted energy.", "Our list of phases has no other structure of this formula, so none was compared.", "Its gap is called direct or indirect in the zone of the magnetic cell, which is twice as large as the crystal's primitive cell and folds its bands.", "r²SCAN+U can choose the wrong magnetic order, or give one to a crystal that really has none."], "caution": "Some of these results are doubtful; see the notes after them.", "structure": {"cell": {"a": 8.289, "b": 6.191, "c": 7.346, "beta": 116.18}, "sites": [["Cu", "4e", 0, 0.4733, 0.25], ["Cr", "4a", 0, 0, 0], ["F", "4e", 0, 0.0939, 0.25], ["F", "8f", 0.0253, 0.2983, 0.9654], ["F", "8f", 0.253, 0.0445, 0.6377]], "relaxed_in": "r²SCAN+U (U = 1 eV on Cr)", "before_relaxation": {"source": "a calculated one from the Open Quantum Materials Database", "space_group": "C2/c", "cell": {"a": 8.009, "b": 5.985, "c": 7.225, "beta": 114.95}, "sites": [["Cu", "4e", 0, 0.4762, 0.25], ["Cr", "4a", 0, 0, 0], ["F", "4e", 0, 0.0957, 0.25], ["F", "8f", 0.0617, 0.2962, 0.977], ["F", "8f", 0.2434, 0.0875, 0.6403]]}}, "values": {"formation_energy_eV_per_atom": -2.473, "energy_above_hull_meV_per_atom": 58, "band_gap_eV": 0.87, "gap_is_direct": true, "least_direct_gap_eV": 0.87, "density_g_per_cm3": 4.13, "volume_Å3_per_atom": 12.08, "magnetic_order": "antiferromagnetic", "kind_of_order_is_decided_in_this_method": true, "net_moment_μB_per_formula_unit": 0.0, "dimensions_of_bonding": 3, "is_polar": false, "nearest_neighbours_Å": {"Cu–F": 1.84, "Cr–F": 1.89}, "neighbours": {"Cu": "7 F (4 at 1.84 to 2.06 and 3 at 2.35 to 2.44 Å) [distorted CuF₇ pentagonal bipyramid]", "Cr": "6 F (2 at 1.89, 2 at 1.90 and 2 at 1.93 Å) [CrF₆ octahedron, angles 83 to 97°]", "F1": "2 Cr at 1.93 Å (145° apart) and 1 Cu at 2.35 Å", "F2": "1 Cr at 1.89 Å and 2 Cu at 2.06 and 2.44 Å", "F3": "1 Cu at 1.84 Å and 1 Cr at 1.90 Å (Cu–F–Cr 167°)"}, "shortest_distances_of_other_pairs_Å": {"Cu–Cr": 3.46, "Cr–Cr": 3.67, "Cu–Cu": 3.69}, "lowest_mixture_of_other_formulas": [{"formula": "CrF3", "space_group": "R-3c", "share_of_atoms": 0.571, "formation_energy_eV_per_atom": -3.044, "structure_is_from": "the Materials Project"}, {"formula": "CuF2", "space_group": "P2_1/c", "share_of_atoms": 0.429, "formation_energy_eV_per_atom": -1.847, "structure_is_from": "the Materials Project"}], "energy_above_that_mixture_meV_per_atom": 58}, "notes_on_the_results": {"notes": ["DFT reaches this structure both by itself and after a learned potential has taken the relaxation's first steps. Its relaxation looked for no distortion of lower symmetry, except any that an order of spins or orbitals brings. A separate calculation of its harmonic phonons, in the same method, gave an imaginary mode. That may mean that the crystal would distort at 0 K, but in a metal or a magnet it can also be only an error of that calculation. These values are for the structure as given.", "Through its 7 F, Cu shares edges with 2 Cu and 2 Cr, and corners with 4 Cr. Through its 6 F, Cr shares edges with 2 Cu, and corners with 4 Cu and 2 Cr (Cr–F–Cr 145°).", "The relaxed crystal is itself among the listed phases, one from OQMD.", "Occupations of the d shells' natural orbitals, out of 1 for each spin, with U = 1 eV on Cr: Cr, majority 0.97 × 2, 0.96, 0.25, 0.22 and minority 0.20, 0.18, 0.10, 0.08 × 2.", "The crystal has moments on Cu, which has no U, and in our tests on such compounds the gap in r²SCAN+U was typically a third of HSE06's."]}, "run_times": {"relaxation_and_ground_state": ["The learned potential PET-OMat, first guess at the structure, which DFT may not use (14 atoms): 9 s on 4 vCPUs (AMD EPYC).", "r²SCAN+U single point, 10 runs (14 atoms): from 9 s to 20 s (both of those: 63 k-points, spin-polarised, light settings) on 4 vCPUs (AMD EPYC), summing to 2.2 min.", "r²SCAN+U single point, 12 runs (spin-polarised): from 7 s (28 atoms, 30 k-points, light settings) to 19 s (28 atoms, 120 k-points) on 16 vCPUs (AMD EPYC), summing to 2.3 min.", "r²SCAN+U relaxation, 3 runs (spin-polarised): from 9 s (14 atoms, 60 k-points, 6 steps) to 29 s (28 atoms, 64 k-points, 6 steps) on 16 vCPUs (AMD EPYC), summing to 55 s.", "r²SCAN+U single point with band energies, 2 runs (28 atoms, 120 k-points, spin-polarised): 23 s (bands at 23 k-points) and 44 s (bands at 128 k-points) on 16 vCPUs (AMD EPYC).", "Together these used 79 vCPU-minutes."]}}